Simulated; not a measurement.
{"formula": "HgCdGeSe4", "space_group": "I-4", "property": "relaxed structure and formation energy", "method": {"name": "r²SCAN+rVV10", "program": "dft"}, "notes": ["A learned potential took the relaxation's first steps, and DFT finished it. No distortion of lower symmetry was looked for, except any that an order of spins or orbitals brings, so the crystal may be unstable against one.", "The values with spin–orbit coupling rest on a further run, with no atom moved. All the others leave it out.", "The hull is built from a list of measured and predicted phases of these elements, in the same method. Most of those were relaxed by a learned potential and then loosely by DFT, which in a few left the potential's cell as it was.", "Our list of phases has no other structure of this formula, so none was compared.", "Without spin–orbit coupling, a narrow gap in r²SCAN+rVV10 of a compound of Sb, Te, Hg or Tl can be too wide as well as too narrow.", "With spin–orbit coupling a gap in r²SCAN+rVV10 is usually too narrow, so it needn't be nearer the real one than the gap without."], "structure": {"cell": {"a": 5.726, "c": 11.283}, "sites": [["Hg", "2a", 0, 0, 0], ["Cd", "2c", 0, 0.5, 0.25], ["Ge", "2b", 0, 0, 0.5], ["Se", "8g", 0.1936, 0.2577, 0.6321]], "relaxed_in": "r²SCAN+rVV10", "before_relaxation": {"source": "a calculated one from the Open Quantum Materials Database", "space_group": "I-4", "cell": {"a": 5.807, "c": 11.589}, "sites": [["Hg", "2a", 0, 0, 0], ["Cd", "2c", 0, 0.5, 0.25], ["Ge", "2b", 0, 0, 0.5], ["Se", "8g", 0.195, 0.2566, 0.6314]]}}, "values": {"formation_energy_eV_per_atom": -0.419, "energy_above_hull_meV_per_atom": 0, "cohesive_energy_eV_per_atom": 2.84, "band_gap_eV": 1.0, "gap_is_direct": true, "least_direct_gap_eV": 1.0, "density_g_per_cm3": 6.3, "volume_Å3_per_atom": 26.43, "magnetic_order": "none", "formation_energy_with_spin_orbit_eV_per_atom": -0.421, "band_gap_with_spin_orbit_eV": 0.89, "least_direct_gap_with_spin_orbit_eV": 0.89, "dimensions_of_bonding": 3, "is_polar": false, "nearest_neighbours_Å": {"Ge–Se": 2.37, "Cd–Se": 2.65, "Hg–Se": 2.69}, "neighbours": {"Hg": "4 Se at 2.69 Å [HgSe₄ tetrahedron]", "Cd": "4 Se at 2.65 Å [CdSe₄ tetrahedron, angles 105 to 120°]", "Ge": "4 Se at 2.37 Å [GeSe₄ tetrahedron, angles 102 to 113°]", "Se": "1 Ge at 2.37 Å, 1 Cd at 2.65 Å and 1 Hg at 2.69 Å"}, "lowest_mixture_of_other_formulas": [{"formula": "Cd2GeSe4", "space_group": "I-4", "share_of_atoms": 0.5, "formation_energy_eV_per_atom": -0.551, "structure_is_by_analogy": true}, {"formula": "Hg2GeSe4", "space_group": "I-4", "share_of_atoms": 0.5, "formation_energy_eV_per_atom": -0.287, "structure_is_from": "the Materials Project"}], "energy_above_that_mixture_meV_per_atom": 0}, "notes_on_the_results": {"notes": ["Through its 4 Se, Hg shares corners with 4 Cd and 4 Ge. Through its 4 Se, Cd shares corners with 4 Hg and 4 Ge. Through its 4 Se, Ge shares corners with 4 Hg and 4 Cd.", "The formation energy is relative to solid Hg, hcp Cd, diamond Ge and trigonal Se.", "No moments survive from a start with parallel spins.", "The band gap is direct, at Γ."], "on_the_method": {"known_error": "On compounds with a large volume per atom in our tests, it missed measured formation enthalpies by 0.06 eV per atom and volumes by 1.7% on average. Its competing phases and elements may have used any of our builds. Put on one zero, their energies agreed within 0.13 meV per atom in nine of ten, but about one magnetic run in fifty ended in another state."}}, "run_times": {"relaxation_and_ground_state": ["The learned potential PET-MAD, first guess at the structure, which DFT may not use (7 atoms): 11 s on 4 vCPUs (Intel Xeon).", "r²SCAN+rVV10 single point, 4 runs (7 atoms): from 17 s (75 k-points) to 31 s (256 k-points) on 4 vCPUs (Intel Xeon), summing to 92 s.", "r²SCAN+rVV10 relaxation (7 atoms, 5×5×5 k-mesh, 6 steps): 12 s on 16 vCPUs (Intel Xeon).", "r²SCAN+rVV10 single point with band energies (7 atoms, 128 k-points, bands at 97 k-points): 17 s on 16 vCPUs (Intel Xeon).", "r²SCAN+rVV10 single point with band energies (7 atoms, 128 k-points, bands at 3 k-points): 15 s on 4 vCPUs (Intel Xeon).", "r²SCAN+rVV10+SOC single point with band energies, 2 runs (7 atoms, 75 k-points): 11 s (bands at 9 k-points) and 14 s (with a search for the band edges over many further k-points) on 16 vCPUs (Intel Xeon).", "Together these used 22 vCPU-minutes."]}}